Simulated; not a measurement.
{"property": "migration barrier of a dopant or an impurity", "host": "SrTiO3", "host_structure": "tetragonal", "guest": "Cu", "defect": "interstitial Cu", "charge": 1, "unpaired_electrons": 0, "choice_of_charge": "A rough first look in r²SCAN tried the charges +2, +1 and 0, and set aside 0, for which it had no lowest form that held its carriers. This one was taken as the lowest of the rest over part of the gap. It needn't be the stable one at a given Fermi level.", "definition": "The highest point of the lowest path that was found on which the guest can travel without end in at least one direction, counted from the defect's lowest form (a form is a relaxed local minimum), at a fixed charge and spin. As for diffusion in equilibrium, the path needn't pass through that form, though a guest that starts there has to get out of it first. The guest may take a host atom's site while that atom stays beside it (within 3.3 Å for the lowest form, unless the path has a lower one, and about 4.7 Å on the way, or 0.3 Å more in the larger cell). It leaves out the energy to form the defect, and any trapping at others.", "method": "Plane-wave PAW DFT in our DFT code, on the host's r²SCAN lattice, with the supercell fixed and all atoms free. Forms were relaxed from many starts and joined by climbing-image elastic bands, in r²SCAN at 420 eV, in 80 sites with one mean-value k-point. The search then went on from its low forms and hops in 270 sites with one mean-value k-point. In all it took 115 relaxations and 78 bands in r²SCAN. r²SCAN's barrier is from single points on the deciding structures, at 520 eV with 2×2×2 k-points. HSE06's adds to each of those the change from r²SCAN to HSE06 in the 80-site cell, where both relaxed the forms and the bands. HSE06 had no search of its own. The barrier has no spin polarisation. Single points at 420 eV, with the searches' k-points, then tested the lowest form and the highest saddle against r²SCAN's triplet and, if that lay under 2.5 eV above, against a start with opposite spins. Warnings about magnetism can come from those. A charged cell has a uniform background, and no correction, which would nearly cancel in a barrier. There is no zero-point, thermal, spin–orbit or added dispersion term.", "known_errors": "Against measured barriers of interstitials, r²SCAN missed 13 in covalent semiconductors, mostly silicon, by 0.11 eV on average (at worst 0.75 too low); 5 of H, Li and He in TiO₂, SnO₂ and In₂O₃ by 0.42 eV on average (at worst 1.15 too low); and 10 loosely measured ones, most in nitrides, by 0.43 eV on average (at worst 1.15 too low). HSE06 did about as well. None was of a halogen or in HfO₂, ZrO₂ or Al₂O₃, and a measured barrier can include trapping or be along a harder direction. The search can miss a lower form or path. A second one, with other random starts and twice the effort, moved 3 of 97 barriers by over 0.1 eV. VASP, on the same structures, came within 0.02 eV of 18 r²SCAN barriers of closed-shell defects in hosts with a gap, on average, and 0.11 at worst.", "migration_barrier_eV": {"r2SCAN": 1.15, "HSE06": 1.15}, "r2SCAN_barrier_is_for_travel": "in all three dimensions, to within about 0.05 eV", "directions": {"about": "These are r²SCAN's as relaxed, and those by extent count from form A. Directions and planes are in the conventional cell, and stand for their equivalents, which together may span more dimensions than one path does. All but the lowest had a lighter search, and so are upper bounds.", "r2SCAN_barriers_by_extent_of_travel_eV": {"within the (1 1 0) plane": 1.16, "in all three dimensions": 1.17}}, "path": {"about": "Structures and energies here are r²SCAN's as relaxed, before the final single points, and energies count from form A. A letter stands for all of a form's copies by symmetry, and a hop may be taken either way. Up to five of the lowest forms are listed, with those on the path. Other atoms than those named may lie well off their sites.", "forms": {"A": {"r2SCAN_energy_eV": 0.0, "is": "Cu between the sites. Nearest to the guest are 3 O at 1.89 to 1.92 Å."}, "B": {"r2SCAN_energy_eV": 0.02, "is": "Cu between the sites. Nearest to the guest are 3 O at 1.89 to 1.92 Å."}, "C": {"r2SCAN_energy_eV": 0.04, "is": "Cu between the sites. Nearest to the guest are 3 O at 1.89 to 1.92 Å."}, "D": {"r2SCAN_energy_eV": 0.05, "is": "Cu between the sites. Nearest to the guest are 3 O at 1.89 to 1.92 Å."}, "E": {"r2SCAN_energy_eV": 0.07, "is": "Cu between the sites. Nearest to the guest are 3 O at 1.89 to 1.92 Å."}}, "hops": [{"hop": 1, "between": ["C", "E"], "largest_moves": "Cu by 2.9 Å", "r2SCAN_energies_along_it_eV": [0.04, 0.11, 0.08, 0.54, 1.16, 0.49, 0.01, 0.07], "is_the_highest": true}, {"hop": 2, "between": ["C", "D"], "largest_moves": "Cu by 0.7 Å and O by 0.6 Å", "r2SCAN_energies_along_it_eV": [0.04, 0.08, 0.16, 0.11, 0.08]}], "a_sequence_of_hops_that_repeats": [1, 2, 2, 1], "at_the_highest_saddle": "Nearest to the guest are 1 O at 1.83 Å and 4 O at 2.12 to 2.29 Å."}, "r2SCAN_as_relaxed_by_sites_in_the_supercell_eV": {"80": 1.21, "270": 1.16, "80, for the larger cell's form and saddle": 1.22}, "structures": {"about": "The cells are the host's r²SCAN ones. The atoms are those within 4.5 Å of the guest, in Å from it, as r²SCAN relaxed them. The saddle needn't lie beside the lowest form.", "space_group": "I4/mcm (140)", "conventional_cell_ang": [[5.518, 0.0, 0.0], [0.0, 5.518, 0.0], [0.0, 0.0, 7.827]], "supercell_ang": [[-16.554, 0.0, 0.0], [0.0, 16.554, 0.0], [8.277, -8.277, -11.741]], "lowest_form": ["Cu 0.00 0.00 0.00", "O -0.95 -1.62 0.12", "O 1.63 0.96 0.00", "O -1.35 1.37 -0.01", "Sr 0.44 -0.37 -2.44", "Sr 0.45 -0.36 2.44", "Ti -2.50 -0.27 -0.03", "Ti 0.35 2.55 -0.03", "O 1.91 -1.88 0.08", "O -2.38 -0.37 -1.92", "Ti 0.44 -3.06 -0.04", "O 0.34 2.35 2.00", "O -2.42 -0.23 2.00", "O 0.34 2.48 -1.92", "Ti 3.16 -0.33 -0.03", "O 0.37 -2.98 -1.93", "O 3.08 -0.40 -1.94", "O 3.09 -0.29 2.02", "O 0.40 -3.13 2.03", "Sr -2.39 2.47 2.00", "Sr -2.40 2.47 -2.02", "O -3.99 0.90 -0.03", "O -0.87 4.01 0.08", "O -3.70 -1.79 0.07", "O 1.82 3.72 0.08", "O -0.99 1.02 -3.92", "O -0.97 1.00 4.05", "Sr -2.35 -3.04 1.95", "Sr -2.36 -3.04 -1.98", "Sr 3.12 2.43 1.95", "Sr 3.12 2.44 -1.97", "O -1.08 -1.75 3.92", "O 1.79 1.12 -3.89", "O -1.07 -1.74 -3.97", "O -1.12 -4.34 0.00"], "highest_saddle": ["Cu 0.00 0.00 0.00", "O -1.02 0.81 -1.28", "O 0.61 1.68 1.13", "O 1.95 0.37 -0.81", "O -0.44 -2.03 -0.71", "O -1.87 -0.66 1.14", "Sr 1.13 -1.24 1.57", "Ti 0.79 2.10 -0.95", "Ti -2.14 -0.81 -0.97", "Sr -2.03 1.99 1.11", "Sr 0.76 -0.83 -2.87", "O 2.28 -2.38 -0.67", "O -0.57 0.46 3.31", "O -0.47 3.46 -0.76", "O 0.92 2.08 -2.78", "Ti 0.79 1.87 3.03", "Ti -1.91 -0.83 3.02", "Ti 3.49 -0.83 -0.84", "O -2.15 -1.10 -2.80", "Ti 0.78 -3.54 -0.84", "O -3.61 0.34 -0.85", "O 2.17 0.49 3.16", "O 3.58 -0.84 1.21", "O -0.61 -2.27 3.10", "O 2.24 3.18 -0.64", "O 0.79 -3.72 1.22", "O -3.27 -2.36 -0.64", "Sr -2.08 2.03 -2.95", "Sr 3.55 1.88 1.14", "Sr -1.93 -3.60 1.14"]}, "warnings_in_any_run_including_those_set_aside": {"cutoff_below_recommended": "The cutoff of 420 eV is below the recommended 500 eV.", "changed_orbitals": "An atom's p, d or f electrons moved to other orbitals or atoms between two SCF runs.", "neb_end_point": "The first end point is at least 0.028 eV higher than another geometry on the same side of the energy maximum, so the barrier from this end point is underestimated.", "lost_moment": "An atom or the cell lost its initial magnetic moment."}, "run_times": ["a first look at one charge, with several r²SCAN relaxations side by side, in our DFT code (81 atoms): 260 s on 16 vCPUs (AMD EPYC).", "a stretch of the search, which is many r²SCAN relaxations and elastic bands, in our DFT code, 5 runs (81 to 271 atoms): 2,454 to 7,116 s each on 16 vCPUs (AMD EPYC).", "r²SCAN single point, in our DFT code, 2 runs (81 atoms): 24 s each on 16 vCPUs (AMD EPYC).", "r²SCAN single point, at the higher cutoff and on the finer mesh, in our DFT code, 6 runs (271 atoms): 448 to 584 s each on 16 vCPUs (AMD EPYC).", "relaxations in r²SCAN and then in HSE06, in our DFT code, 3 runs (81 atoms): 82 to 208 s each on 16 vCPUs (AMD EPYC).", "elastic bands in r²SCAN and then in HSE06, with their ends' relaxations, in our DFT code, 3 runs (81 atoms): 412 to 646 s each on 16 vCPUs (AMD EPYC).", "HSE06 single point, in our DFT code (81 atoms): 64 s on 16 vCPUs (AMD EPYC).", "r²SCAN single points that test a closed shell against spin-polarised states, in our DFT code (271 atoms): 1,015 s on 16 vCPUs (AMD EPYC).", "r²SCAN and HSE06 single points that test a closed shell against spin-polarised states, in our DFT code, 2 runs (81 atoms): 364 to 391 s each on 16 vCPUs (AMD EPYC)."]}